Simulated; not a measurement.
{"formula": "C15H11NO3S", "space_group": "P-1", "property": "electric field gradients and quadrupole couplings", "method": {"name": "r²SCAN+rVV10", "program": "dft", "known_error": "In our tests on 74 crystals, 83 quadrupole couplings of various elements lay typically 10% from the measured ones, and within 25% four times in five, though small ones can be far off."}, "notes": ["The gradients are for atoms at rest. Vzz is the tensor's principal value of largest size. A coupling is the size of eQVzz/h, for the isotope's tabulated quadrupole moment Q (Stone, IAEA, INDC(NDS)-0833, 2021). A site's number counts its element's sites in the structure's order.", "Our tests had no ²H, and no ¹⁴N in a molecule. Where water or a CH₃, NH₃ or NH₄ group turns, a measured coupling is an average, and can be far smaller.", "The remaining notes are on the crystal's structure and ground state.", "In a crystal of molecules, the gap in r²SCAN+rVV10 was typically 35 to 45% narrower than by G₀W₀ in our tests."], "values": {"sites": {"C1": {"Vzz_1e21_V_per_m2": 2.06, "asymmetry": 0.26}, "C2": {"Vzz_1e21_V_per_m2": -3.72, "asymmetry": 0.08}, "C3": {"Vzz_1e21_V_per_m2": 3.49, "asymmetry": 0.09}, "C4": {"Vzz_1e21_V_per_m2": 3.38, "asymmetry": 0.07}, "C5": {"Vzz_1e21_V_per_m2": 3.27, "asymmetry": 0.07}, "C6": {"Vzz_1e21_V_per_m2": 4.67, "asymmetry": 0.1}, "C7": {"Vzz_1e21_V_per_m2": 3.64, "asymmetry": 0.17}, "C8": {"Vzz_1e21_V_per_m2": 2.35, "asymmetry": 0.67}, "C9": {"Vzz_1e21_V_per_m2": 2.26, "asymmetry": 0.28}, "C10": {"Vzz_1e21_V_per_m2": 3.57, "asymmetry": 0.74}, "C11": {"Vzz_1e21_V_per_m2": 3.36, "asymmetry": 0.07}, "C12": {"Vzz_1e21_V_per_m2": -2.11, "asymmetry": 0.45}, "C13": {"Vzz_1e21_V_per_m2": 2.35, "asymmetry": 0.67}, "C14": {"Vzz_1e21_V_per_m2": 3.33, "asymmetry": 0.14}, "C15": {"Vzz_1e21_V_per_m2": 3.51, "asymmetry": 0.76}, "H1": {"Vzz_1e21_V_per_m2": 2.83, "asymmetry": 0.04, "isotope": "2H", "quadrupole_coupling_size_MHz": 0.195, "highest_NQR_line_MHz": 0.148}, "H2": {"Vzz_1e21_V_per_m2": 2.88, "asymmetry": 0.04, "isotope": "2H", "quadrupole_coupling_size_MHz": 0.199, "highest_NQR_line_MHz": 0.151}, "H3": {"Vzz_1e21_V_per_m2": 2.86, "asymmetry": 0.08, "isotope": "2H", "quadrupole_coupling_size_MHz": 0.198, "highest_NQR_line_MHz": 0.152}, "H4": {"Vzz_1e21_V_per_m2": 2.84, "asymmetry": 0.04, "isotope": "2H", "quadrupole_coupling_size_MHz": 0.197, "highest_NQR_line_MHz": 0.149}, "H5": {"Vzz_1e21_V_per_m2": 2.68, "asymmetry": 0.09, "isotope": "2H", "quadrupole_coupling_size_MHz": 0.185, "highest_NQR_line_MHz": 0.143}, "H6": {"Vzz_1e21_V_per_m2": 2.74, "asymmetry": 0.05, "isotope": "2H", "quadrupole_coupling_size_MHz": 0.189, "highest_NQR_line_MHz": 0.144}, "H7": {"Vzz_1e21_V_per_m2": 2.75, "asymmetry": 0.11, "isotope": "2H", "quadrupole_coupling_size_MHz": 0.19, "highest_NQR_line_MHz": 0.148}, "H8": {"Vzz_1e21_V_per_m2": 2.58, "asymmetry": 0.1, "isotope": "2H", "quadrupole_coupling_size_MHz": 0.179, "highest_NQR_line_MHz": 0.138}, "H9": {"Vzz_1e21_V_per_m2": 2.87, "asymmetry": 0.06, "isotope": "2H", "quadrupole_coupling_size_MHz": 0.199, "highest_NQR_line_MHz": 0.152}, "H10": {"Vzz_1e21_V_per_m2": 2.85, "asymmetry": 0.04, "isotope": "2H", "quadrupole_coupling_size_MHz": 0.197, "highest_NQR_line_MHz": 0.15}, "H11": {"Vzz_1e21_V_per_m2": 2.95, "asymmetry": 0.05, "isotope": "2H", "quadrupole_coupling_size_MHz": 0.204, "highest_NQR_line_MHz": 0.155}, "O1": {"Vzz_1e21_V_per_m2": 17.0, "asymmetry": 0.63, "isotope": "17O", "quadrupole_coupling_size_MHz": 10.5, "highest_NQR_line_MHz": 2.96}, "O2": {"Vzz_1e21_V_per_m2": -15.6, "asymmetry": 0.08, "isotope": "17O", "quadrupole_coupling_size_MHz": 9.67, "highest_NQR_line_MHz": 2.9}, "O3": {"Vzz_1e21_V_per_m2": -15.7, "asymmetry": 0.11, "isotope": "17O", "quadrupole_coupling_size_MHz": 9.73, "highest_NQR_line_MHz": 2.91}, "N": {"Vzz_1e21_V_per_m2": -7.85, "asymmetry": 0.42, "Vzz_axis": "at 88° to its shortest bond (to C)", "isotope": "14N", "quadrupole_coupling_size_MHz": 3.88, "highest_NQR_line_MHz": 3.31}, "S": {"Vzz_1e21_V_per_m2": -34.1, "asymmetry": 0.79, "isotope": "33S", "quadrupole_coupling_size_MHz": 57.2, "highest_NQR_line_MHz": 31.4}}}, "structure": {"cell": {"a": 8.133, "b": 8.409, "c": 11.144, "alpha": 107.06, "beta": 92.95, "gamma": 116.02}, "sites": [["C", "2i", 0.0229, 0.202, 0.3463], ["C", "2i", 0.0708, 0.2362, 0.4772], ["C", "2i", 0.1117, 0.3199, 0.8509], ["C", "2i", 0.1238, 0.4942, 0.8605], ["C", "2i", 0.1434, 0.1789, 0.2672], ["C", "2i", 0.1986, 0.7312, 0.4818], ["C", "2i", 0.2017, 0.2992, 0.9509], ["C", "2i", 0.2272, 0.644, 0.9731], ["C", "2i", 0.2338, 0.2385, 0.5267], ["C", "2i", 0.2661, 0.8425, 0.0106], ["C", "2i", 0.3069, 0.4523, 0.0641], ["C", "2i", 0.3077, 0.1837, 0.3164], ["C", "2i", 0.3169, 0.6237, 0.0731], ["C", "2i", 0.35, 0.2111, 0.4466], ["C", "2i", 0.415, 0.8083, 0.1789], ["H", "2i", 0.0319, 0.199, 0.7639], ["H", "2i", 0.0567, 0.5114, 0.7823], ["H", "2i", 0.1055, 0.8063, 0.6948], ["H", "2i", 0.1075, 0.1552, 0.1662], ["H", "2i", 0.17, 0.6251, 0.527], ["H", "2i", 0.1921, 0.163, 0.9404], ["H", "2i", 0.2548, 0.6966, 0.3971], ["H", "2i", 0.2984, 0.8706, 0.5503], ["H", "2i", 0.2669, 0.2604, 0.6276], ["H", "2i", 0.3795, 0.4373, 0.1409], ["H", "2i", 0.4742, 0.2103, 0.4851], ["O", "2i", 0.0303, 0.7293, 0.4363], ["O", "2i", 0.2179, 0.9175, 0.9491], ["O", "2i", 0.4922, 0.1505, 0.7178], ["N", "2i", 0.3772, 0.9342, 0.1363], ["S", "2i", 0.4703, 0.1704, 0.2202]], "relaxed_in": "r²SCAN+rVV10", "starting_structure": "a measured one from the Crystallography Open Database"}, "ground_state": {"method": "r²SCAN+rVV10", "program": "dft", "energy_above_hull_meV_per_atom": 243, "magnetic_order": "none"}, "notes_on_the_results": {"notes": ["By Löwdin's projections, N's p orbital along the axis of Vzz holds 1.59 electrons, and the two across it 1.20 each on average. These counts move charge from anions to cations, so they compare only between sites with like neighbours, and to about 0.03 electron. In our tests such counts followed large changes of a gradient, but not always those of about 10%.", "The remaining notes are on the crystal's structure and ground state.", "Its volume ends 6% smaller than in the measured structure from which it began. The calculation leaves out thermal and zero-point expansion."]}, "run_times": {"this_property": ["r²SCAN+rVV10 single point with electric field gradients (62 atoms, 80 k-points): 21 s on 16 vCPUs (AMD EPYC).", "r²SCAN+rVV10 single point (62 atoms, 80 k-points): 65 s on 16 vCPUs (Intel Xeon).", "Together these used 23 vCPU-minutes."]}}